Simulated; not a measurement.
{"formula": "Cs2CoO3", "space_group": "Cmce", "property": "orbital make-up of the electronic states", "method": {"name": "r²SCAN+U (U = 2.3 eV on Co), with Löwdin's projections of the states", "program": "our DFT code", "known_error": "In our tests on eleven compounds of Cr to Ni, VASP's U, which acts on other orbitals than our DFT code's, gave the d states 1 to 9 points more of the valence edge, in one made the lowest empty state another band's, and moved the d states' centre up by up to 0.4 eV and the anion's p down by up to 0.6 in the five where those were compared, while another choice of orbitals often changes a share by 10 to 60% of itself."}, "notes": ["Our DFT code projects the states on free atoms' orbitals, made orthogonal by Löwdin's method, and our own script averages over energy, so counts and shares are approximate.", "A shell's centre is the mean energy of the middle 80% of its filled states, over all its element's atoms, and its marks are the means around their 10% and 90% points. Its count includes its share of the bonds, so a formally empty shell has one too.", "What a shell has below the lowest energy that is counted, as in the 2s bands of N, O and F, is left out, so its count can be short.", "Energies are from the valence-band top, and states are counted down to −12 eV, or −17 for Cs 5p. A shell may have gaps between its marks, so its centre is a mean and needn't be a level. Weight in a distant band can pull a mark far out, and the centre too.", "The U lowers the filled states of the shell that it acts on and raises the empty ones, so these figures depend on its size.", "The shares of the highest filled and the lowest empty state are means over any states that are degenerate with them. Those within 0.3 eV can differ, since a flatter band nearby can outweigh that state.", "The rest of the states lies in shells that aren't named, such as most elements' outer s, or in no orbital, as between the atoms. Most metals' empty p shells aren't projected on, so their neighbours' counts and shares take in part of that weight.", "The empty d shell of Cs isn't projected on, so the other atoms' shares take in part of that weight.", "These states are calculated without spin–orbit coupling, which would split Cs 5p.", "The remaining notes are on the crystal's structure and ground state.", "In our tests on oxides, the gap in r²SCAN with a U missed measured ones by 0.5 eV on average, and was about as often too wide as too narrow.", "r²SCAN+U can choose the wrong magnetic order, or give one to a crystal that really has none."], "values": {"filled_shells": {"Cs 5p": {"electrons_per_atom": 5.9, "centre_eV": -7.34, "lower_mark_eV": -8.0, "upper_mark_eV": -6.5}, "Co 3d": {"electrons_per_atom": 6.8, "centre_eV": -4.7, "lower_mark_eV": -6.6, "upper_mark_eV": -1.1}, "O 2p": {"electrons_per_atom": 5.1, "centre_eV": -1.87, "lower_mark_eV": -4.9, "upper_mark_eV": -0.3}}, "shares_within_0.3_eV_of_the_valence_band_top_percent": {"O 2p": 82, "Co 3d": 14, "the rest": 4}, "shares_within_0.3_eV_of_the_conduction_band_bottom_percent": {"Co 3d": 64, "O 2p": 33, "the rest": 3}, "shares_of_the_highest_filled_state_percent": {"O 2p": 82, "Co 3d": 15, "the rest": 4}, "shares_of_the_lowest_empty_state_percent": {"Co 3d": 63, "O 2p": 32, "the rest": 5}}, "structure": {"cell": {"a": 5.995, "b": 12.58, "c": 13.794}, "sites": [["Cs", "8f", 0, 0.0562, 0.1395], ["Cs", "8f", 0, 0.1377, 0.574], ["Co", "8f", 0, 0.2396, 0.3239], ["O", "8e", 0.25, 0.2659, 0.25], ["O", "8f", 0, 0.1044, 0.3563], ["O", "8f", 0, 0.1767, 0.9252]], "relaxed_in": "r²SCAN+U (U = 2.3 eV on Co)", "starting_structure": "a calculated one from the Materials Project"}, "ground_state": {"method": "r²SCAN+U", "program": "our DFT code", "energy_above_hull_meV_per_atom": 0, "magnetic_order": "antiferromagnetic"}, "notes_on_the_results": {"notes": ["The highest energy at which Cs 5p holds most of the states is −6.77 eV, and the next band begins 0.15 eV above that."]}, "run_times": {"this_property": ["Our DFT code, r²SCAN+U single point with density of states (48 atoms, 45 k-points, 200-point k-mesh for the density of states, spin-polarised): 6.5 min on 16 vCPUs (AMD EPYC)."]}}